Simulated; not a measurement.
{"material": "amorphous SiO₂/largely crystalline HfO₂ with an oxide layer of 50% Be and 50% Nb", "family": "dipole layers between amorphous silica and largely crystalline hafnia", "design": {"dopant": "Nb", "codopant": "Be", "share": 50}, "added_cations_1e14_per_cm2": {"Be": 3.63, "Nb": 3.63}, "method": "Learned potentials made this structure. NEP89 quenched the two films, and PET-MAD relaxed them, and then, with every mass set to 25 u, melted the middle of the stack at 5000 K, held it at 3200 K for 4.5 ps, cooled it to 1400 K in 9 ps and then to 100 K, and relaxed it. r²SCAN at 500 eV (PAW, Γ point, dipole correction) then relaxed it for up to 12 steps, towards 0.12 eV/Å. Atoms tagged 0 stayed where the potentials put them, and those tagged 2 moved as one body. The undoped stacks' and crystalline oxides' values were calculated beforehand in the DFT code, with the same PAW files. A threshold shift is the vacuum step of a blank, which is the same stack with a layer of HfO₂, less this stack's.", "check_against_measurements": "This method missed its check: for six elements, differences between mean shifts were 0.32 V off, where 0.25 was allowed and predicting no change gives 0.44. That supports a large change's direction, and not its size. The other quantities are unchecked. No measured shift was compared for Be. No measured shift was compared for Nb.", "limits": "There is no silicon channel, gate metal or fixed charge, and the layer was put at the interface by hand. The potentials have no explicit long-range electrostatics. PET-MAD's energies favour large dipoles more than r²SCAN's do, so it probably exaggerates differences between layers. The slab's free faces can set its gap. The melt's height is fixed by an assumed volume for each oxide, which the added thickness mostly repeats.", "note": "This is one small glass. Its step scatters from glass to glass by 0.6 to 1.2 V, depending on the layer, so only the mean of many is a prediction. A state's shares are as the DFT code divides it among the atoms, and another division would give other shares.", "zero_of_the_shifts": "The blank only adds HfO₂ to HfO₂, which should shift nothing, yet its vacuum step lies 0.26 ± 0.05 V from that of the stack with no layer, for an unknown cause. So the zero of these shifts is unsure by about that much, and those from the blank were mostly more negative than the measured ones. This layer's mean shift is negative from the blank and positive from the stack with no layer, so the calculation doesn't show which way it moves a threshold.", "threshold_shift_of_all_cells_V": {"mean": -0.103, "standard_error": 0.074, "cells": 126, "mean_from_the_stack_with_no_layer": 0.166}, "r2SCAN": {"vacuum_step_hafnia_less_silica_eV": -1.267, "slab_gap_eV": 3.006, "highest_filled_state_shares": {"O": 0.95, "Si": 0.0, "Hf": 0.04, "Be": 0.0, "Nb": 0.0}, "lowest_empty_state_shares": {"O": 0.3, "Si": 0.03, "Hf": 0.01, "Be": 0.0, "Nb": 0.67}, "threshold_shift_V": -0.435, "largest_force_left_eV_per_angstrom": 0.082, "dopants": {"Be": {"effective_coordination_number": 3.4, "oxygen_bond_angstrom": 1.593, "share_of_its_oxygens_on_Si": 0.38, "share_of_its_oxygens_on_Hf": 0.77}, "Nb": {"effective_coordination_number": 5.02, "oxygen_bond_angstrom": 1.938, "share_of_its_oxygens_on_Si": 0.29, "share_of_its_oxygens_on_Hf": 0.62}}, "Si_O_Si_bridges": 38, "oxygens_on_one_Si": 20, "O_O_bonds": 0}, "structure_from_the_learned_potentials": {"cell_angstrom": [10.5, 10.5, 29.0], "elements": "O O O O O Si Si Si Si O Si Si O O O O O O O O Si Si O O Si Si O O O O Si O O Si Si O O Si O O Si Si Si Si O Si O O O O O O Si Si O O O Si O O O O O Si O O O O O Si O O Hf O Hf Hf Hf Hf O O O O O O O O O O O Hf O O O O O O O O O O O O O O Hf Hf Hf O O O O O Hf Hf Hf O O O O O Hf Hf Hf Hf Hf Hf O Hf O Hf Hf O O O O O Hf Hf O O Hf O O O O O O O O Be O O Nb O O O O O Be O O Nb Be Be Nb Nb", "tags": "0110100111100100111001010110001111000011111110111000011100000000001110012211112111212112212221211212122112122121212112121221222211221111212221121111111111111111111111", "positions_angstrom": [[1.5, 6.109, 8.792], [0.461, 1.326, 11.892], [10.106, 9.302, 12.046], [9.453, 1.032, 5.465], [9.291, 7.163, 19.684], [4.208, 8.184, 6.47], [9.647, 2.476, 6.26], [6.829, 4.535, 15.211], [0.372, 7.908, 11.642], [3.713, 9.468, 10.668], [8.159, 4.51, 9.619], [3.072, 6.487, 8.658], [7.533, 4.379, 8.161], [10.486, 6.441, 12.271], [8.498, 3.562, 5.846], [2.8, 2.696, 7.784], [2.235, 1.794, 10.069], [1.043, 3.895, 11.672], [0.612, 4.826, 14.238], [9.347, 2.106, 7.823], [7.524, 4.675, 6.574], [0.202, 4.872, 12.707], [7.769, 8.031, 7.903], [2.989, 2.425, 12.534], [6.704, 9.218, 7.933], [0.002, 6.571, 9.048], [3.522, 4.7, 14.589], [3.265, 4.152, 5.699], [8.193, 6.123, 6.19], [9.105, 8.671, 5.663], [1.691, 2.355, 11.525], [6.255, 2.348, 12.791], [9.349, 0.404, 9.946], [6.735, 0.794, 12.457], [9.963, 10.041, 5.976], [0.976, 9.902, 5.457], [5.645, 8.907, 6.748], [2.952, 1.328, 8.648], [5.904, 0.432, 11.137], [0.676, 0.203, 15.893], [3.394, 5.71, 15.845], [3.47, 8.0, 11.347], [9.726, 0.322, 11.527], [0.286, 1.424, 16.921], [9.556, 5.321, 9.484], [2.338, 2.895, 6.227], [8.35, 0.814, 12.28], [3.586, 6.83, 10.191], [8.155, 3.09, 10.425], [3.351, 7.867, 7.823], [0.69, 3.065, 6.095], [9.98, 10.101, 7.598], [4.397, 5.188, 6.338], [4.986, 10.208, 10.034], [5.912, 9.099, 9.328], [6.545, 5.924, 15.963], [5.934, 4.643, 6.134], [2.359, 10.478, 6.072], [3.961, 5.355, 7.906], [3.424, 9.337, 5.65], [2.252, 0.192, 7.704], [2.692, 1.472, 5.477], [4.458, 0.77, 8.912], [8.807, 7.499, 6.796], [10.143, 7.243, 7.66], [4.354, 6.725, 5.723], [10.456, 7.775, 10.094], [9.154, 4.223, 12.686], [7.201, 5.262, 10.796], [9.003, 0.622, 8.38], [7.481, 0.161, 7.95], [1.946, 8.065, 11.886], [3.96, 4.971, 23.115], [5.11, 3.22, 23.54], [3.3, 8.478, 19.403], [8.358, 5.104, 19.342], [2.712, 4.88, 19.311], [7.635, 8.524, 19.309], [10.36, 3.23, 23.543], [1.511, 6.995, 19.775], [4.219, 3.408, 19.619], [1.56, 3.263, 19.947], [2.668, 3.228, 23.49], [0.555, 2.946, 16.306], [5.43, 4.972, 21.726], [6.451, 1.846, 18.391], [1.928, 6.022, 16.517], [5.429, 8.473, 21.723], [10.356, 10.229, 23.538], [4.847, 8.704, 14.399], [7.914, 10.227, 23.489], [7.956, 8.477, 21.532], [5.431, 1.475, 21.721], [5.337, 8.494, 18.655], [2.665, 10.225, 23.486], [9.444, 1.365, 17.733], [7.387, 10.019, 17.73], [2.709, 1.48, 21.531], [1.67, 1.219, 17.817], [2.707, 8.479, 21.526], [4.189, 1.412, 17.585], [5.107, 10.224, 23.536], [5.104, 6.722, 23.538], [4.382, 5.241, 17.067], [5.754, 6.486, 18.024], [1.295, 10.23, 22.013], [2.899, 1.756, 19.348], [7.958, 4.976, 21.534], [10.356, 6.726, 23.54], [8.376, 4.144, 15.444], [7.913, 6.73, 23.489], [3.384, 10.04, 14.435], [6.548, 3.224, 22.014], [8.213, 1.263, 19.28], [1.298, 3.23, 22.015], [8.967, 9.666, 14.63], [6.772, 6.661, 19.897], [7.96, 1.479, 21.533], [6.696, 10.292, 19.984], [7.917, 3.227, 23.49], [5.121, 3.283, 17.714], [3.958, 8.473, 23.112], [9.208, 8.477, 23.117], [10.088, 4.958, 16.011], [6.544, 6.724, 22.014], [9.211, 4.976, 23.118], [2.664, 6.729, 23.482], [3.963, 1.473, 23.114], [3.819, 7.262, 15.514], [4.14, 2.931, 14.058], [6.546, 10.225, 22.014], [0.179, 8.479, 21.727], [6.777, 8.248, 15.03], [9.742, 5.067, 17.945], [1.306, 8.216, 15.116], [8.451, 3.184, 19.727], [9.212, 1.479, 23.118], [2.917, 0.093, 16.241], [0.181, 1.482, 21.727], [2.709, 4.974, 21.529], [1.293, 6.728, 22.01], [2.607, 8.747, 17.459], [2.813, 3.554, 17.696], [0.179, 4.978, 21.725], [6.368, 10.278, 13.674], [6.573, 4.622, 18.377], [9.254, 6.961, 15.622], [5.748, 3.331, 15.634], [3.004, 2.119, 15.432], [7.561, 7.194, 15.968], [6.513, 4.735, 13.598], [10.313, 8.638, 17.557], [5.595, 10.459, 18.093], [3.997, 6.49, 19.301], [4.903, 9.849, 16.411], [7.514, 7.402, 17.584], [4.474, 7.883, 12.612], [1.48, 9.824, 19.881], [2.117, 2.929, 16.493], [3.999, 10.43, 19.499], [9.277, 9.835, 19.695], [0.125, 8.492, 19.371], [2.275, 7.671, 16.276], [7.481, 9.473, 14.491], [7.464, 3.922, 12.121], [10.156, 8.712, 15.655]]}, "structure_after_r2SCAN": {"cell_angstrom": [10.5, 10.5, 29.0], "elements": "O O O O O Si Si Si Si O Si Si O O O O O O O O Si Si O O Si Si O O O O Si O O Si Si O O Si O O Si Si Si Si O Si O O O O O O Si Si O O O Si O O O O O Si O O O O O Si O O Hf O Hf Hf Hf Hf O O O O O O O O O O O Hf O O O O O O O O O O O O O O Hf Hf Hf O O O O O Hf Hf Hf O O O O O Hf Hf Hf Hf Hf Hf O Hf O Hf Hf O O O O O Hf Hf O O Hf O O O O O O O O Be O O Nb O O O O O Be O O Nb Be Be Nb Nb", "tags": "0110100111100100111001010110001111000011111110111000011100000000001110012211112111212112212221211212122112122121212112121221222211221111212221121111111111111111111111", "positions_angstrom": [[1.5, 6.109, 8.792], [0.45, 1.315, 11.894], [10.133, 9.28, 12.016], [9.453, 1.032, 5.465], [9.312, 6.989, 19.554], [4.208, 8.184, 6.47], [9.647, 2.476, 6.26], [6.824, 4.387, 15.11], [0.367, 7.868, 11.624], [3.708, 9.445, 10.659], [8.185, 4.467, 9.604], [3.072, 6.487, 8.658], [7.533, 4.379, 8.161], [10.486, 6.41, 12.282], [8.498, 3.562, 5.846], [2.8, 2.696, 7.784], [2.195, 1.756, 10.039], [1.064, 3.875, 11.611], [0.674, 4.734, 14.178], [9.347, 2.106, 7.823], [7.524, 4.675, 6.574], [0.225, 4.831, 12.66], [7.769, 8.031, 7.903], [2.99, 2.364, 12.458], [6.704, 9.218, 7.933], [-0.006, 6.539, 9.034], [3.529, 4.582, 14.472], [3.265, 4.152, 5.699], [8.193, 6.123, 6.19], [9.105, 8.671, 5.663], [1.677, 2.325, 11.489], [6.242, 2.256, 12.778], [9.362, 0.391, 9.938], [6.743, 0.714, 12.436], [9.963, 10.041, 5.976], [0.976, 9.902, 5.457], [5.645, 8.907, 6.748], [2.952, 1.328, 8.648], [5.928, 0.375, 11.105], [0.673, 0.026, 15.758], [3.404, 5.574, 15.74], [3.474, 7.964, 11.312], [9.738, 0.295, 11.516], [0.279, 1.26, 16.771], [9.589, 5.256, 9.448], [2.338, 2.895, 6.227], [8.356, 0.782, 12.265], [3.611, 6.796, 10.171], [8.175, 3.03, 10.373], [3.351, 7.867, 7.823], [0.69, 3.065, 6.095], [9.98, 10.101, 7.598], [4.397, 5.188, 6.338], [4.976, 10.181, 10.016], [5.894, 9.069, 9.31], [6.549, 5.777, 15.849], [5.934, 4.643, 6.134], [2.359, 10.478, 6.072], [3.961, 5.355, 7.906], [3.424, 9.337, 5.65], [2.252, 0.192, 7.704], [2.692, 1.472, 5.477], [4.458, 0.77, 8.912], [8.807, 7.499, 6.796], [10.143, 7.243, 7.66], [4.354, 6.725, 5.723], [10.392, 7.717, 10.1], [9.186, 4.165, 12.648], [7.246, 5.198, 10.789], [9.003, 0.622, 8.38], [7.481, 0.161, 7.95], [1.946, 8.003, 11.827], [3.984, 4.793, 22.962], [5.134, 3.042, 23.387], [3.322, 8.314, 19.26], [8.36, 4.932, 19.204], [2.658, 4.753, 19.139], [7.648, 8.359, 19.162], [10.384, 3.052, 23.391], [1.527, 6.795, 19.628], [4.198, 3.252, 19.453], [1.562, 3.098, 19.796], [2.692, 3.05, 23.338], [0.545, 2.775, 16.143], [5.455, 4.794, 21.573], [6.426, 1.678, 18.277], [1.963, 5.899, 16.458], [5.454, 8.295, 21.571], [10.381, 10.051, 23.386], [4.859, 8.582, 14.33], [7.939, 10.049, 23.337], [7.981, 8.299, 21.379], [5.455, 1.297, 21.568], [5.337, 8.333, 18.499], [2.689, 10.047, 23.334], [9.433, 1.206, 17.575], [7.378, 9.88, 17.589], [2.733, 1.302, 21.379], [1.651, 1.06, 17.683], [2.732, 8.301, 21.374], [4.171, 1.265, 17.454], [5.131, 10.046, 23.384], [5.129, 6.544, 23.386], [4.412, 5.073, 16.925], [5.76, 6.33, 17.882], [1.32, 10.052, 21.861], [2.896, 1.603, 19.207], [7.982, 4.798, 21.382], [10.38, 6.548, 23.387], [8.36, 3.958, 15.35], [7.938, 6.552, 23.337], [3.378, 9.909, 14.31], [6.573, 3.046, 21.861], [8.209, 1.089, 19.123], [1.323, 3.052, 21.863], [8.963, 9.494, 14.518], [6.786, 6.499, 19.754], [7.984, 1.301, 21.38], [6.706, 10.119, 19.837], [7.941, 3.049, 23.338], [5.116, 3.133, 17.6], [3.982, 8.295, 22.96], [9.232, 8.299, 22.965], [10.065, 4.793, 15.896], [6.569, 6.546, 21.862], [9.235, 4.798, 22.966], [2.688, 6.551, 23.33], [3.987, 1.295, 22.962], [3.827, 7.129, 15.415], [4.163, 2.816, 13.968], [6.57, 10.047, 21.861], [0.204, 8.301, 21.575], [6.781, 8.096, 14.937], [9.779, 4.891, 17.832], [1.311, 8.036, 14.981], [8.416, 3.011, 19.568], [9.236, 1.301, 22.966], [2.894, -0.05, 16.108], [0.205, 1.304, 21.575], [2.733, 4.796, 21.377], [1.318, 6.55, 21.858], [2.605, 8.603, 17.33], [2.774, 3.434, 17.533], [0.204, 4.8, 21.573], [6.384, 10.164, 13.62], [6.588, 4.463, 18.233], [9.239, 6.777, 15.483], [5.749, 3.181, 15.514], [3.016, 1.985, 15.311], [7.57, 7.037, 15.848], [6.519, 4.654, 13.507], [10.309, 8.438, 17.416], [5.581, 10.315, 17.961], [4.0, 6.317, 19.138], [4.893, 9.713, 16.277], [7.539, 7.24, 17.455], [4.498, 7.788, 12.542], [1.499, 9.637, 19.735], [2.108, 2.801, 16.33], [4.014, 10.271, 19.365], [9.293, 9.667, 19.533], [0.138, 8.313, 19.231], [2.278, 7.524, 16.165], [7.476, 9.327, 14.413], [7.496, 3.823, 12.08], [10.162, 8.53, 15.52]]}, "run_times": ["melt and quench of 2 cells with the learned potential PET-MAD, 64 runs (166 atoms): 3,505 to 8,430 s each on 4 vCPUs (AMD EPYC).", "r²SCAN relaxation, 128 runs (166 atoms): 115 to 928 s each on 16 vCPUs (AMD EPYC, Intel Xeon).", "HSE06 single point, 4 runs (166 atoms): 408 to 660 s each on 16 vCPUs (AMD EPYC, Intel Xeon)."]}